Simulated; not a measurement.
{"formula": "Ni2PtTe6", "space_group": "C2/m", "property": "orbital make-up of the electronic states", "method": {"name": "r²SCAN+rVV10, with Löwdin's projections of the states", "program": "our DFT code", "known_error": "In our tests on 61 crystals, our DFT code and VASP agreed within 0.05 eV on a centre and 1 point on a share nine times in ten, but another choice of orbitals often changes a share by 10 to 60% of itself, and typically moves a centre by 0.1 eV, or by 0.3 for an early metal's d and 0.7 for a metal's p."}, "notes": ["Our DFT code projects the states on free atoms' orbitals, made orthogonal by Löwdin's method, and our own script averages over energy, so counts and shares are approximate.", "A shell's centre is the mean energy of the middle 80% of its filled states, over all its element's atoms, and its marks are the means around their 10% and 90% points. Its count includes its share of the bonds, so a formally empty shell has one too.", "Energies are from the Fermi level, and states are counted down to −12 eV, or −17 for Te 5s and Te 5p. A shell may have gaps between its marks, so its centre is a mean and needn't be a level. Weight in a distant band can pull a mark far out, and the centre too.", "Densities of states are of both spins, and are converged to about 5%, except beside narrow peaks and in dips. Those at the Fermi level are averaged over about 0.1 eV, so beside a steep edge they take in its tail.", "The rest of the states lies in shells that aren't named, such as most elements' outer s, or in no orbital, as between the atoms. Most metals' empty p shells aren't projected on, so their neighbours' counts and shares take in part of that weight.", "These states are calculated without spin–orbit coupling, which would split Pt 5d and Te 5p."], "structure": {"cell": {"a": 12.595, "b": 3.919, "c": 8.579, "beta": 95.18}, "sites": [["Ni", "4i", 0.3303, 0, 0.6664], ["Pt", "2a", 0, 0, 0], ["Te", "4i", 0.1418, 0, 0.5222], ["Te", "4i", 0.1998, 0, 0.1428], ["Te", "4i", 0.4759, 0, 0.2067]], "relaxed_in": "r²SCAN+rVV10", "starting_structure": "a calculated one from the Alexandria database"}, "values": {"filled_shells": {"Ni 3d": {"electrons_per_atom": 8.8, "centre_eV": -2.57, "lower_mark_eV": -4.0, "upper_mark_eV": -1.5}, "Pt 5d": {"electrons_per_atom": 8.8, "centre_eV": -4.26, "lower_mark_eV": -6.0, "upper_mark_eV": -2.4}, "Te 5s": {"electrons_per_atom": 1.9, "centre_eV": -11.86, "lower_mark_eV": -13.3, "upper_mark_eV": -7.2}, "Te 5p": {"electrons_per_atom": 4.2, "centre_eV": -3.71, "lower_mark_eV": -6.4, "upper_mark_eV": -1.0}}, "states_at_the_fermi_level_per_eV_per_atom": 0.47, "mean_states_per_eV_per_atom_in_ranges_from_the_fermi_level": {"−1.5 to 0 eV": 0.47, "−0.3 to 0 eV": 0.41, "0 to 0.3 eV": 0.54, "0 to 1.5 eV": 0.58}, "shares_at_the_fermi_level_percent": {"Te 5p": 57, "Ni 3d": 29, "Pt 5d": 6, "Te 5s": 4, "the rest": 5}, "states_at_the_fermi_level_per_eV_per_atom_of_its_element": {"Ni 3d": 0.61, "Pt 5d": 0.23, "Te 5s": 0.028, "Te 5p": 0.4}}, "ground_state": {"method": "r²SCAN+rVV10", "program": "our DFT code", "energy_above_hull_meV_per_atom": 6, "magnetic_order": "none"}, "notes_on_the_results": {"notes": ["Within 1.5 eV of the Fermi level the density of states, per eV and atom and averaged over about 0.1 eV, is highest (0.90) at the lower end of that range. Within 1.5 eV of the Fermi level it is lowest (0.29) at −0.45 eV."]}, "run_times": {"this_property": ["Our DFT code, r²SCAN+rVV10 single point with density of states (9 atoms, 400 k-points, 2,592-point k-mesh for the density of states): 68 s on 16 vCPUs (AMD EPYC)."]}}